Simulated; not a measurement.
{"formula": "CaCu4Al8", "space_group": "I4/mmm", "property": "Bader charges", "method": {"name": "r²SCAN, with Bader's analysis of the density", "program": "our DFT code", "known_error": "In our tests on over 100 crystals, our DFT code's and VASP's mean charges of an element differed by 0.01 e in the median, and by about 0.3 e at most, in perchlorates, where our DFT code's match a calculation with all the electrons."}, "notes": ["Sites are numbered by element in the order of the structure's list, and are given only where an element's atoms differ by 0.05 e or more.", "A Bader charge is not an oxidation state: in a salt it's usually smaller, and in an alloy it also counts how the atoms share the space.", "Our own script averages the atoms' charges, and gives any maximum of the density on a bond between two like atoms of a non-metal or metalloid to those atoms.", "Electrons between the atoms, as in an electride, count as an atom's unless the density has a maximum there."], "values": {"mean_charges_e": {"Ca": 1.27, "Cu": -1.46, "Al": 0.57}, "charges_of_unlike_sites_e": {"Al1": 0.5, "Al2": 0.64}, "mean_basin_volumes_Å3": {"Ca": 13.1, "Cu": 18.8, "Al": 13.5}}, "structure": {"cell": {"a": 8.769, "c": 5.106}, "sites": [["Ca", "2a", 0, 0, 0], ["Cu", "8f", 0.25, 0.25, 0.25], ["Al", "8i", 0.348, 0, 0], ["Al", "8j", 0.2789, 0.5, 0]], "relaxed_in": "r²SCAN", "starting_structure": "a calculated one from the Materials Project"}, "ground_state": {"method": "r²SCAN", "program": "our DFT code", "energy_above_hull_meV_per_atom": 0, "magnetic_order": "none"}, "run_times": {"this_property": ["Our DFT code, r²SCAN single point with Bader charges (13 atoms, 500 k-points): 19 s on 4 vCPUs (AMD EPYC)."]}}